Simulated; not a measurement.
{"formula": "WFe2Ir", "space_group": "P4/mmm", "property": "relaxed structure and formation energy", "method": {"name": "r²SCAN", "program": "dft", "known_error": "On magnetic metals in our tests, it missed measured formation enthalpies by 0.08 eV per atom and volumes by 2% on average. Its competing phases and elements may have used any of our builds. Put on one zero, their energies agreed within 0.13 meV per atom in nine of ten, but about one magnetic run in fifty ended in another state."}, "notes": ["A learned potential took the relaxation's first steps, and DFT finished it. No distortion of lower symmetry was looked for, except any that an order of spins or orbitals brings, so the crystal may be unstable against one.", "The values with spin–orbit coupling rest on a further run, with no atom moved and the spins started along c. All the others leave it out.", "The hull is built from a list of measured and predicted phases of these elements, in the same method. Most of those were relaxed by a learned potential and then loosely by DFT, which in a few left the potential's cell as it was.", "In our tests the cohesive energies of 22 transition metals missed by 0.4 eV per atom on average, and a compound carries its elements' errors in proportion.", "The states at the Fermi level are averaged over about 0.1 eV.", "The formation energy is relative to bcc W, ferromagnetic bcc Fe and fcc Ir.", "Our list of phases has no other structure of this formula, so none was compared.", "r²SCAN puts the magnetic metals Cr, Fe and Co too low in energy beside many of their compounds, so one that has been made can seem unstable, most of all where that element is among its competing phases. In our tests, the formation energies of CoSb, Co₂P, Zr₂Co, HfCo₂, FeGe, FeSi and Cr₃Si lay about 0.1 to 0.2 eV per atom above measured ones, but those of Pt's alloys with Cr or Fe (CrPt₃, FePt, FePt₃ and Fe₃Pt) lay about as far below.", "r²SCAN can give a metal moments that are too large, or that the real one lacks, and can choose the wrong order."], "structure": {"cell": {"a": 3.846, "c": 3.558}, "sites": [["W", "1a", 0, 0, 0], ["Fe", "2e", 0, 0.5, 0.5], ["Ir", "1c", 0.5, 0.5, 0]], "relaxed_in": "r²SCAN", "before_relaxation": {"source": "a calculated one from the Alexandria database", "space_group": "P4/mmm", "cell": {"a": 3.787, "c": 3.634}, "sites": [["W", "1a", 0, 0, 0], ["Fe", "2e", 0, 0.5, 0.5], ["Ir", "1c", 0.5, 0.5, 0]]}}, "values": {"formation_energy_eV_per_atom": -0.019, "energy_above_hull_meV_per_atom": 144, "cohesive_energy_eV_per_atom": 6.12, "band_gap_eV": 0.0, "states_at_fermi_level_per_eV_per_atom": 0.56, "unenhanced_sommerfeld_coefficient_mJ_per_K2_per_mol_of_atoms": 1.32, "density_g_per_cm3": 15.39, "volume_Å3_per_atom": 13.16, "magnetic_order": "antiferromagnetic", "kind_of_order_is_decided_in_this_method": true, "net_moment_μB_per_formula_unit": 0.0, "formation_energy_with_spin_orbit_eV_per_atom": -0.019, "band_gap_with_spin_orbit_eV": 0.0, "states_at_fermi_level_with_spin_orbit_per_eV_per_atom": 0.57, "dimensions_of_bonding": 3, "is_polar": false, "nearest_neighbours_Å": {"Fe–Ir": 2.62, "W–Fe": 2.62}, "neighbours": {"W": "8 Fe at 2.62 Å and 4 Ir at 2.72 Å [cuboctahedron]", "Fe": "4 W at 2.62 Å, 4 Ir at 2.62 Å and 4 Fe at 2.72 Å [cuboctahedron]", "Ir": "8 Fe at 2.62 Å and 4 W at 2.72 Å [cuboctahedron]"}, "shortest_distances_of_other_pairs_Å": {"W–W": 3.56, "Ir–Ir": 3.56}, "lowest_mixture_of_other_formulas": [{"formula": "Fe13Ir3", "space_group": "P4/mmm", "share_of_atoms": 0.615, "formation_energy_eV_per_atom": -0.133, "structure_is_by_analogy": true}, {"formula": "WIr", "space_group": "Pmma", "share_of_atoms": 0.269, "formation_energy_eV_per_atom": -0.301, "structure_is_from": "the Materials Project"}, {"formula": "W", "share_of_atoms": 0.115}], "energy_above_that_mixture_meV_per_atom": 144}, "run_times": {"relaxation_and_ground_state": ["The learned potential PET-OMat, first guess at the structure, which DFT may not use (4 atoms): 7 s on 4 vCPUs (Intel Xeon).", "r²SCAN single point, 6 runs (4 atoms, spin-polarised): from 10 s (180 k-points) to 20 s (600 k-points, light settings) on 4 vCPUs (AMD EPYC), summing to 92 s.", "r²SCAN relaxation (4 atoms, 686 k-points, spin-polarised, 6 steps): 16 s on 4 vCPUs (AMD EPYC).", "r²SCAN relaxation, 8 runs (spin-polarised): from 13 s (4 atoms, 686 k-points, 7 steps) to 33 s (4 atoms, 3,888 k-points, 6 steps) on 16 vCPUs (AMD EPYC), summing to 2.9 min.", "r²SCAN single point, 24 runs (light settings): from 5 s (4 atoms, 588 k-points) to 27 s (16 atoms, 160 k-points, spin-polarised) on 4 vCPUs (AMD EPYC), summing to 5.3 min.", "r²SCAN single point, 3 runs (spin-polarised): from 14 s (16 atoms, 160 k-points, light settings) to 32 s (16 atoms, 972 k-points) on 16 vCPUs (AMD EPYC), summing to 65 s.", "r²SCAN single point with band energies (4 atoms, 3,888 k-points, bands at 615 k-points, spin-polarised): 19 s on 16 vCPUs (AMD EPYC).", "r²SCAN single point with density of states (4 atoms, 2,662 k-points, spin-polarised): 14 s on 16 vCPUs (AMD EPYC).", "r²SCAN+SOC single point with density of states (4 atoms, 2,662 k-points): 24 s on 16 vCPUs (AMD EPYC).", "Together these used 1.8 vCPU-hours."]}}